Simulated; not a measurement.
{"formula": "Rb4U3Si4O17", "space_group": "C2/m", "property": "Bader charges", "method": {"name": "r²SCAN+U (U = 1 eV on uranium), with Bader's analysis of the density", "program": "our DFT code", "known_error": "In our tests on over 100 crystals, our DFT code's and VASP's mean charges of an element differed by 0.01 e in the median, and by about 0.3 e at most, in perchlorates, where our DFT code's match a calculation with all the electrons."}, "notes": ["Sites are numbered by element in the order of the structure's list, and are given only where an element's atoms differ by 0.05 e or more.", "A Bader charge is not an oxidation state: in a salt it's usually smaller, and in an alloy it also counts how the atoms share the space.", "Our own script averages the atoms' charges, and gives any maximum of the density on a bond between two like atoms of a non-metal or metalloid to those atoms.", "The values leave out spin–orbit coupling.", "The remaining notes are on the crystal's structure and ground state.", "The ground state's moments on uranium are the spins alone, without the orbital moments that spin–orbit coupling brings. The real moments on uranium, and their order, may be quite different, or they may vanish.", "In our tests on UO₂, CeO₂ and CeF₃, the gap in r²SCAN+U was about 1 to 3 eV too narrow (against the measured gaps in Chen and Kaltsoyannis, J. Phys. Chem. C 126, 11426, 2022; Lukens et al., Chemical Science, 2023; and Itoh et al., Journal of Luminescence, 2009).", "With spin–orbit coupling a gap in r²SCAN+U is usually too narrow, so it needn't be nearer the real one than the gap without.", "r²SCAN+U can choose the wrong magnetic order, or give one to a crystal that really has none."], "caution": "The crystal's structure or ground state is in some doubt; see the notes after the results.", "structure": {"cell": {"a": 11.516, "b": 7.557, "c": 11.747, "beta": 108.05}, "sites": [["Rb", "4i", 0.3042, 0, 0.4817], ["Rb", "4i", 0.345, 0, 0.0674], ["U", "2a", 0, 0, 0], ["U", "4i", 0.0554, 0, 0.6869], ["Si", "8j", 0.1578, 0.2951, 0.2365], ["O", "2c", 0, 0, 0.5], ["O", "4i", 0.1074, 0, 0.8667], ["O", "4i", 0.3932, 0, 0.7844], ["O", "8j", 0.0871, 0.2001, 0.3203], ["O", "8j", 0.1281, 0.2061, 0.1054], ["O", "8j", 0.197, 0.2024, 0.69]], "relaxed_in": "r²SCAN+U (U = 1 eV on uranium)", "starting_structure": "a guess, made by putting other elements into another crystal's structure, and relaxing or resizing it with learned potentials"}, "values": {"mean_charges_e": {"Rb": 0.89, "U": 2.85, "Si": 3.31, "O": -1.49}, "charges_of_unlike_sites_e": {"U1": 2.69, "U2": 2.92, "O1": -1.16, "O2": -1.2, "O3": -1.71, "O4": -1.52, "O5": -1.55, "O6": -1.52}, "mean_basin_volumes_Å3": {"Rb": 27.8, "U": 16.2, "Si": 2.8, "O": 17.7}}, "ground_state": {"method": "r²SCAN+U", "program": "our DFT code", "energy_above_hull_meV_per_atom": 11, "magnetic_order": "antiferromagnetic"}, "notes_on_the_results": {"notes": ["The basins leave out 3% of the cell, where the density is under 0.001 electrons per bohr³.", "The remaining notes are on the crystal's structure and ground state.", "The ground state's band edges weren't searched for again with spin–orbit coupling, so its gap with that may be too wide."]}, "run_times": {"this_property": ["Our DFT code, r²SCAN+U single point with Bader charges (56 atoms, 49 k-points, spin-polarised): 3.1 min on 16 vCPUs (Intel Xeon)."]}}